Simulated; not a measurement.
{"formula": "Mn3PS8", "space_group": "R-3m", "property": "lattice thermal conductivity", "of": {"temperature_K": 300}, "method": {"name": "the phonons' Boltzmann equation with three-phonon, four-phonon and isotope scattering but none by spins, and wave-like tunnelling between branches, on forces from r²SCAN+rVV10", "program": "The DFT code, phono3py 4.13 and FourPhonon 1.3, with our own scripts for the force constants", "known_error": "In our test of r²SCAN+rVV10 near 300 K on 14 crystals of layers or chains, and none of molecules, it was typically a factor of 1.4 from the measured value, and mostly too high. None of those was a metal or a magnet, or held hydrogen."}, "notes": ["The conductivity is a mean over directions, for the perfect lattice as it is at 0 K, whether or not that survives to this temperature.", "Across weak bonds the value is the least sure: in three layered crystals, other random supercells moved it by 11 to 24%, and the ratio of the best direction to the worst by up to 37%.", "The forces are those of the antiferromagnetic state that was calculated, at 0 K. Heat that the spins carry is left out, and so is their scattering of phonons. That scattering would lower the lattice's part, above all where the spins are disordered. In our test at 300 K, MnF₂, MnO and MnTe, and NiO and Fe₂O₃ with a U, came out at 0.7 to 1.4 times their measured conductivities, but Cr₂O₃ at 3.4 times.", "The strongest bonds set the cubic forces' share, which says little of a loosely held atom.", "The carriers' medians are weighted by the heat that each mode carries, and that of the free path needn't be the product of the other two. These medians follow whichever modes still carry the heat, so more scattering can raise them.", "The carriers' speed along a direction is only its part that way, and the figures that name no direction are of the mean.", "Branches are counted from the lowest at each wavevector.", "The phonons' mesh has 729 wavevectors, and a listed mode's share of the heat is that of all its equivalent wavevectors together. The modes nearest Γ also stand for the longer waves that the mesh misses, so their shares, and those of the lowest frequencies, depend on the mesh.", "Tunnelling between branches is in the conductivity, and is left out of the shares of the heat and of the medians.", "The grains' walls are taken to scatter every phonon. The values by axis within one grain include tunnelling.", "The crystal is taken as perfectly ordered, and any mixing of its elements on one kind of site, as in a solid solution, would usually lower the conductivity, and greatly if their masses differ widely.", "An element's sites are numbered in the order in which the structure lists them.", "The heat capacity and the diffusivity too are the vibrations' alone.", "Wavevectors q are in the reciprocal axes of the conventional cell.", "The remaining notes are on the crystal's structure and ground state.", "Without a U, the gap in r²SCAN+rVV10 of a compound with moments on an open d shell can be several times too narrow.", "r²SCAN+rVV10 can choose the wrong magnetic order, or give one to a crystal that really has none."], "caution": "Some of these results are doubtful; see the notes after them.", "values": {"conductivity_W_per_m_K": 32, "conductivity_by_axis_W_per_m_K": {"a": 46, "b": 46, "c": 3.0}, "isotopically_pure_conductivity_W_per_m_K": 32, "conductivity_in_100_nm_grains_W_per_m_K": 17, "conductivity_by_axis_within_one_100_nm_grain_W_per_m_K": {"a": 24, "b": 24, "c": 1.3}, "frequency_below_which_heat_is_carried_in_100_nm_grains_cm-1": {"50%": 115, "90%": 228}, "percent_of_heat_by_the_lowest_three_branches_in_100_nm_grains": 55, "lattice_thermal_diffusivity_mm2_per_s": 16, "isochoric_heat_capacity_MJ_per_m3_K": 1.96, "heat_carriers": {"median_free_path_nm": 84, "median_speed_km_per_s": 3.6, "median_lifetime_ps": 20, "percent_of_heat_capacity_that_carries_half_the_heat": 3.7}, "heat_carriers_along_the_best_direction": {"median_speed_km_per_s": 3.1, "median_lifetime_ps": 19, "percent_of_heat_capacity_that_carries_half_the_heat": 2.2}, "heat_carriers_along_the_worst_direction": {"median_speed_km_per_s": 1.7, "median_lifetime_ps": 56, "percent_of_heat_capacity_that_carries_half_the_heat": 0.18}, "frequency_below_which_heat_is_carried_cm-1": {"50%": 85, "90%": 189}, "percent_of_heat_by_frequency_cm-1": {"0 to 50": 23, "50 to 75": 15, "75 to 100": 21, "100 to 125": 12, "125 to 150": 13, "150 to 175": 4, "175 to 200": 4, "200 to 225": 2, "225 to 250": 2, "over 250": 4}, "percent_of_heat_by_branch": {"1": 17, "2": 23, "3": 30, "4": 7, "5": 6, "6": 3, "7 to 36": 15}, "modes_that_carry_the_most_heat": [{"branch": 3, "at": "q = (1/9, 0, 0)", "equivalent_wavevectors": 6, "frequency_cm-1": 46, "speed_km_per_s": 7.0, "lifetime_ps": 67, "percent_of_heat": 2.8}, {"branch": 3, "at": "q = (1/9, 0, 1/3)", "equivalent_wavevectors": 6, "frequency_cm-1": 47, "speed_km_per_s": 6.8, "lifetime_ps": 58, "percent_of_heat": 2.1}, {"branch": 3, "at": "q = (0, 1/9, 1/3)", "equivalent_wavevectors": 6, "frequency_cm-1": 46, "speed_km_per_s": 6.8, "lifetime_ps": 58, "percent_of_heat": 2.1}, {"branch": 2, "at": "q = (1/9, 0, 0)", "equivalent_wavevectors": 6, "frequency_cm-1": 29, "speed_km_per_s": 4.5, "lifetime_ps": 92, "percent_of_heat": 1.6}, {"branch": 3, "at": "q = (1/9, 1/9, 1/3)", "equivalent_wavevectors": 12, "frequency_cm-1": 78, "speed_km_per_s": 6.5, "lifetime_ps": 29, "percent_of_heat": 1.6}, {"branch": 2, "at": "q = (1/9, 0, 1/3)", "equivalent_wavevectors": 6, "frequency_cm-1": 30, "speed_km_per_s": 4.3, "lifetime_ps": 86, "percent_of_heat": 1.3}, {"branch": 2, "at": "q = (0, 1/9, 1/3)", "equivalent_wavevectors": 6, "frequency_cm-1": 32, "speed_km_per_s": 4.3, "lifetime_ps": 85, "percent_of_heat": 1.3}, {"branch": 3, "at": "q = (1/9, 1/9, 2/3)", "equivalent_wavevectors": 12, "frequency_cm-1": 79, "speed_km_per_s": 6.3, "lifetime_ps": 26, "percent_of_heat": 1.2}], "heat_capacity_weighted_anharmonic_linewidth_percent_of_frequency": 0.36, "cubic_forces_at_classical_thermal_displacements_percent_of_harmonic": 16, "four_phonon_percent_of_heat_carrying_phonons_scattering": 5, "tunnelling_percent_of_conductivity": 1}, "structure": {"cell": {"a": 6.658, "c": 17.195}, "sites": [["Mn", "9d", 0.5, 0, 0.5], ["P", "3b", 0, 0, 0.5], ["S", "6c", 0, 0, 0.2434], ["S", "18h", 0.1642, 0.8358, 0.5744]], "relaxed_in": "r²SCAN+rVV10", "starting_structure": "a calculated one from the Alexandria database"}, "ground_state": {"method": "r²SCAN+rVV10", "program": "dft", "energy_above_hull_meV_per_atom": 29, "magnetic_order": "antiferromagnetic"}, "notes_on_the_results": {"notes": ["The force constants were fitted to the forces in 46 randomly displaced supercells, without the long-range forces of Born charges, which couldn't be calculated.", "The conductivity would be 6% higher without four-phonon scattering, and 9% lower in the relaxation-time approximation.", "Our own correction for the longest sound waves, which phono3py's mesh samples poorly, gives 6% of the conductivity.", "By the fitted force constants, the lowest optical mode at Γ is 153 cm⁻¹, with 57% of its kinetic energy on S (39% on S2 and 18% on S1), 27% on P and 16% on Mn; and the lowest mode of the waves that double the cell, at q = (0, 0, 3/2), is 27 cm⁻¹, moving the atoms mostly perpendicular to c, with 56% of its kinetic energy on S (42% on S2 and 14% on S1) and 37% on Mn. Under 40 cm⁻¹ the fit can be off by tens of cm⁻¹, and can hide a weak instability. A mode can be low because its atoms are heavy, so these shares needn't show which atom is held most loosely.", "A separate calculation of its harmonic spectrum, by frozen waves, found no imaginary mode at its own wavevectors."]}, "run_times": {"this_property": ["Drawing of randomly displaced supercells: 2 s on 4 vCPUs (AMD EPYC).", "r²SCAN+rVV10 single point, 50 runs (spin-polarised): from 49 s (72 atoms, 16 k-points) to 4.1 min (120 atoms, 18 k-points) on 16 vCPUs (AMD EPYC), summing to 98 min.", "PBEsol+U single point, 12 runs (24 atoms, spin-polarised): from 6 s (16 k-points, light settings) to 23 s (25 k-points) on 4 vCPUs (AMD EPYC), summing to 2.4 min.", "PBEsol+U search for the lowest filling of the orbitals, 2 runs (24 atoms, 16 k-points, spin-polarised, light settings): 5 to 25 s each on 4 vCPUs (AMD EPYC).", "PBEsol+U relaxation, 2 runs (24 atoms, spin-polarised): 29 s (108 k-points, 9 steps) and 58 s (242 k-points, 6 steps) on 16 vCPUs (AMD EPYC).", "PBEsol+U single point with band energies (24 atoms, 242 k-points, bands at 68 k-points, spin-polarised): 29 s on 16 vCPUs (AMD EPYC).", "phono3py and FourPhonon, phonon Boltzmann transport with three-phonon scattering and randomly sampled four-phonon processes, after a fit of force constants to given forces (12 atoms, 729 three-phonon q-points): 4.3 min on 16 vCPUs (AMD EPYC).", "Together these used 28 vCPU-hours."]}}